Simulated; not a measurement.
{"formula": "(NH4)2ReF6", "space_group": "P-3m1", "property": "magnetic ground state among collinear orders", "method": {"name": "r²SCAN+rVV10", "program": "dft", "known_error": "On insulators without a U in our tests, it told rightly whether a magnet has a net moment or is an antiferromagnet in 124 of 135, missed measured ordered moments by 0.4 μB on average, and gave an order to 9 of 22 that really have none. Its competing phases and elements may have used any of our builds. Put on one zero, their energies agreed within 0.13 meV per atom in nine of ten, but about one magnetic run in fifty ended in another state."}, "notes": ["The moments are spins alone, and a site's is that within a sphere whose radius is about 0.4 of its atom's shortest bond. That holds only a third to three quarters of a 4d or 5d ion's spin.", "The values with spin–orbit coupling rest on a further run, with no atom moved and the spins started along c. All the others leave it out.", "Without a U, the gap in r²SCAN+rVV10 of a compound with moments on an open d shell can be several times too narrow.", "With spin–orbit coupling a gap in r²SCAN+rVV10 is usually too narrow, so it needn't be nearer the real one than the gap without.", "The magnetic orders were compared without spin–orbit coupling, which is strong on Re, and can change which is lowest."], "caution": "Some of these results are doubtful; see the notes after them.", "structure": {"cell": {"a": 5.946, "c": 4.62}, "sites": [["N", "2d", "1/3", "2/3", 0.2961], ["H", "2d", "1/3", "2/3", 0.0746], ["H", "6i", 0.2403, 0.7597, 0.374], ["Re", "1a", 0, 0, 0], ["F", "6i", 0.1586, 0.8414, 0.7654]], "relaxed_in": "r²SCAN+rVV10", "starting_structure": "a calculated one from the Open Quantum Materials Database"}, "values": {"magnetic_order": "antiferromagnetic", "kind_of_order_is_decided_in_this_method": true, "net_moment_μB_per_formula_unit": 0.0, "site_moments_μB": {"Re": [1.47, -1.47], "F": [0.07, -0.07]}, "with_spin_orbit": {"sizes_of_spin_moments_μB": {"Re": 1.44}}, "without_it_on_the_same_k_points": {"sizes_of_spin_moments_μB": {"Re": 1.47}}, "list_of_orders": [{"order": "the ground state's order (spins opposed in all of the Re–Re pairs at 4.62 Å and 2/3 at 5.95 Å)", "energy_meV_per_magnetic_atom": -1.4}, {"order": "spins opposed in none of the Re–Re pairs at 4.62 Å and 2/3 at 5.95 Å", "energy_meV_per_magnetic_atom": -0.8}, {"order": "spins opposed in all of the Re–Re pairs at 4.62 Å and none at 5.95 Å", "energy_meV_per_magnetic_atom": -0.6}, {"order": "parallel spins", "energy_meV_per_magnetic_atom": 0}]}, "ground_state": {"method": "r²SCAN+rVV10", "program": "dft", "energy_above_hull_meV_per_atom": 0}, "notes_on_the_results": {"notes": ["By their coarse meshes of k-points, the list's energies can be several meV off.", "Spins are opposed in all of the Re–Re pairs at 4.62 Å and in 2/3 at 5.95 Å. The spins form alternating (011) layers, 3.4 Å apart.", "This is the lowest state found from five collinear starts. The list's distances and energies, per Re, are from rougher runs with fewer k-points, on the structure relaxed from parallel spins. With the full k-points, and relaxed only where that promised a gain, this state lies 1.4 meV per Re below parallel spins. Relaxing this order promised next to no gain, so its structure is the one to which the parallel start relaxed. The list leaves out the state without moments, which lies at +1966."]}}